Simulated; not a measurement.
{"what": "The least recoil energy that knocks N off a surface, as in sputtering and in the ion step of plasma atomic layer etching", "surface": "β-Si₃N₄(0001) with 6.0 Cl and 6.0 NH per nm²", "kick": "It's given to the N atom, along the outward normal.", "series": "Other records change the material, its ending, the modifier, its coverage, the kicked atoms or the angle.", "method": "Born–Oppenheimer molecular dynamics in plane-wave PAW DFT, with r²SCAN in VASP, a cutoff of 400 eV and no dipole correction. It has Γ alone, Gaussian smearing of 0.08 eV, whose free energy it follows, and the PAW files Cl, H, N and Si.", "search": "The kicked atoms are given one common velocity, and the rest start still, at 0 K. Velocity Verlet moves them on VASP's forces, with no thermostat and a time step that keeps each move under about 0.1 Å. As bonds stretch, the electrons are solved again from spin-polarised starts, and a lower state is taken. A trial near the threshold then goes back to about where that state became the lower. The energy that it still gains is added to the outward motion of the kicked atoms and their ligands. A trial ends once the leading atom has turned back, or has come clear, with whatever it carries, by 2.5 Å more than the covalent radii's sum and at least 4 Å, or by 0.8 Å less once it's over the whole slab and pulled by under 0.2 eV/Å. One that does neither in 1.6 ps or 700 steps, or that nears the slab's next image, counts as not leaving. One that is clear counts as leaving if it has energy to spare. That is its kinetic energy along the normal, less the binding that remains and the numerical drift of the total energy, of which a hot molecule, or one with atoms that weren't kicked, is charged only its rise's share. The binding comes from the slab and the fragment calculated apart, each neutral and as it stands. Kicks are tried until one that takes it off and one that doesn't lie within 6%. That assumes that a stronger kick never does less, which can fail where the atom runs into others or can take them with it. Where that seemed likely, a weaker kick was tried too.", "limits": "This is one site and one direction, and counts only the first flight. What leaves is taken to be neutral, and the electrons stay in their lowest state that was found. Their total spin is free to change, which a real flight may be too quick for, and would then cost more. There are no vibrations, which would spread the threshold, and no spin–orbit coupling, which would lower it for a heavy open-shell atom. It isn't the ion energy at which sputtering begins, since an ion passes on only part of its energy, and that has to be turned outwards.", "check_against_measurements": "Three thresholds in r²SCAN were checked against electron-beam damage. A threshold's largest part is the energy to free an atom, which was checked by 24 elements' cohesive energies, without zero-point or spin–orbit terms. In r²SCAN those are a mean of 0.36 eV (6%) off, and the differences between elements 0.51 eV (25%), of which 94% have the right sign. The three thresholds meet the marks that were set beforehand, and those differences miss theirs, of 20%. Neither check has a surface of this sort, so it's unchecked.", "slab": "Cl₉H₂₇N₆₀Si₄₅, over 150 Å². The slab was cut from the bulk crystal, with five atomic planes. Its lowest layers are held at the bulk's places, and their cut bonds are capped with H. Its top was annealed with the learned potential PET-MAD-S 1.6, and r²SCAN+rVV10 then chose among several forms. The crystal's own narrow channels run straight through the slab, to its held back. Its lowest empty level lies at its back. Its lattice is r²SCAN+rVV10's, from our DFT code. Its free atoms were relaxed in r²SCAN in VASP, to a largest force of 0.03 eV/Å.", "threshold_in_r²SCAN": {"eV": 13.5, "between_eV": [13.1, 13.82], "found": "as the middle of those two kicks, to within 2.7%", "the_N_leaves_just_above_it_as": "N", "ratio_to_the_frozen_removal_energy": 1.23}, "the_kicked_atoms": {"about": "In r²SCAN, before the kick. Bonds are judged by distance, up to 1.25 times the covalent radii's sum, but none is counted between a compound's cations, and only one for an H on a non-metal. Bader's charges scatter by about 0.1 e between like atoms.", "kicked_mass_Da": 14.0, "depth_of_the_N_under_the_highest_atom_Å": 1.73, "bonds_to_the_rest_Å": {"N–Si": [1.71, 1.71, 1.71]}, "Bader_charges_e": {"the_kicked_N": -2.3, "mean_of_the_atoms_that_hold_it": {"Si": 3.04}}, "the_slab's_gap_on_these_k_points_eV": 4.94}, "frozen_removal_energy": {"about": "The energy to take the kicked atoms far away with every atom frozen, theirs and the slab's, as single points on the r²SCAN structure. The slab and the free atoms are each neutral, and each the lowest that a few starting spins led to. The other methods start from r²SCAN's electronic states, and only rVV10 has long-range dispersion. Nothing relaxes, so it's more than a desorption energy.", "eV": {"r²SCAN": 10.95, "r²SCAN+rVV10": 11.05, "PBEsol": 11.16, "RPBE": 10.2, "HSE06": 11.02}, "the_methods": "agree that it costs energy", "spread_eV": 0.96, "spread_%_of_r²SCAN's": 8.8, "moments_in_r²SCAN_μB": {"free N": 3, "the slab that is left": 1.0}}, "trials_in_r²SCAN": [{"kick_eV": 13.1, "outcome": "the N turned back", "after_fs": 44, "steps_calculated": 39, "highest_rise_Å": 2.0, "gained_by_changes_of_spin_state_eV": 0.15, "drift_of_the_total_energy_%_of_the_kick": 0.5}, {"kick_eV": 13.82, "outcome": "N leaves", "after_fs": 197, "steps_calculated": 144, "highest_rise_Å": 4.77, "kinetic_energy_along_the_normal_eV": 0.38, "binding_that_remains_eV": 0.02, "spare_eV": 0.21, "gained_by_changes_of_spin_state_eV": 0.11, "drift_of_the_total_energy_%_of_the_kick": 1.1}, {"kick_eV": 15.63, "outcome": "N leaves", "after_fs": 53, "steps_calculated": 58, "highest_rise_Å": 4.08, "kinetic_energy_along_the_normal_eV": 2.81, "binding_that_remains_eV": 0.03, "spare_eV": 2.71, "gained_by_changes_of_spin_state_eV": 0.31, "drift_of_the_total_energy_%_of_the_kick": 0.4}], "least_energy_of_a_particle_that_could_give_the_kick": {"about": "By the kinematics of one elastic head-on collision, from the r²SCAN threshold. They hold only for one direct hit from behind the atom, as by an electron that has crossed a thin foil, and aren't thresholds for a plasma's ions.", "an_ion_eV": {"He": 19.5, "Ne": 13.9, "Ar": 17.5, "Kr": 27.4, "Xe": 38.6}, "an_electron_keV": 79.7}, "tests_of_the_method": {"The frozen removal energy in r²SCAN on a shifted 2×2 mesh": {"eV": 10.95, "difference_eV": 0.0, "difference_%": 0.0}}, "structure": {"about": "In Å, with atoms counted from 0.", "cell": [[13.158, 0.0, 0.0], [-6.579, 11.395, 0.0], [0.0, 0.0, 22.8]], "symbols": ["Si", "Si", "Si", "Si", "Si", "Si", "Si", "Si", "Si", "N", "N", "N", "N", "N", "N", "N", "N", "N", "N", "N", "N", "Si", "Si", "Si", "Si", "Si", "Si", "Si", "Si", "Si", "N", "N", "N", "N", "N", "N", "N", "N", "N", "N", "N", "N", "Si", "Si", "Si", "Si", "Si", "Si", "Si", "Si", "Si", "N", "N", "N", "N", "N", "N", "N", "N", "N", "N", "N", "N", "Si", "Si", "Si", "Si", "Si", "Si", "Si", "Si", "Si", "N", "N", "N", "N", "N", "N", "N", "N", "N", "N", "N", "N", "Si", "Si", "Si", "Si", "Si", "Si", "Si", "Si", "Si", "N", "N", "N", "N", "N", "N", "N", "N", "N", "N", "N", "N", "H", "H", "H", "H", "H", "H", "H", "H", "H", "H", "H", "H", "H", "H", "H", "H", "H", "H", "H", "H", "H", "H", "H", "H", "H", "H", "H", "Cl", "Cl", "Cl", "Cl", "Cl", "Cl", "Cl", "Cl", "Cl"], "positions": [[1.52, 2.207, 3.197], [1.52, 9.804, 3.197], [8.099, 6.006, 3.197], [3.908, 4.011, 3.197], [10.487, 0.212, 3.197], [-2.672, 7.809, 3.197], [1.152, 5.177, 3.197], [7.731, 1.378, 3.197], [7.731, 8.975, 3.197], [2.193, 3.798, 3.197], [8.772, 0.0, 3.197], [-4.386, 7.597, 3.197], [-0.203, 9.989, 3.197], [6.376, 6.19, 3.197], [-0.203, 2.392, 3.197], [4.609, 2.426, 3.197], [4.609, 10.023, 3.197], [-1.97, 6.225, 3.197], [-4.406, 10.375, 3.197], [2.173, 6.577, 3.197], [8.752, 2.779, 3.197], [5.059, 1.591, 4.649], [5.059, 9.188, 4.649], [-1.52, 5.39, 4.649], [-3.908, 11.183, 4.649], [2.672, 7.384, 4.649], [9.251, 3.586, 4.649], [-1.152, 10.017, 4.649], [5.427, 6.218, 4.649], [-1.152, 2.42, 4.649], [4.386, 0.0, 4.649], [4.386, 7.597, 4.649], [-2.193, 3.798, 4.649], [0.203, 5.205, 4.649], [6.782, 1.406, 4.649], [6.782, 9.003, 4.649], [1.97, 1.372, 4.649], [1.97, 8.969, 4.649], [8.549, 5.171, 4.649], [4.406, 4.818, 4.649], [10.985, 1.02, 4.649], [-2.173, 8.617, 4.649], [1.512, 2.209, 6.097], [1.513, 9.806, 6.097], [8.092, 6.008, 6.097], [3.91, 4.004, 6.097], [10.489, 0.205, 6.097], [-2.669, 7.802, 6.097], [1.156, 5.182, 6.097], [7.736, 1.384, 6.097], [7.736, 8.981, 6.097], [2.193, 3.798, 6.106], [8.772, 0.0, 6.106], [-4.386, 7.597, 6.106], [-0.215, 9.984, 6.098], [6.364, 6.185, 6.098], [-0.215, 2.387, 6.098], [4.619, 2.419, 6.098], [4.619, 10.016, 6.098], [-1.96, 6.217, 6.098], [-4.405, 10.388, 6.098], [2.174, 6.589, 6.098], [8.753, 2.791, 6.098], [5.069, 1.588, 7.557], [5.069, 9.184, 7.557], [-1.51, 5.386, 7.557], [-3.91, 11.193, 7.557], [2.669, 7.395, 7.557], [9.248, 3.596, 7.557], [-1.159, 10.009, 7.557], [5.42, 6.211, 7.557], [-1.16, 2.413, 7.557], [4.386, 0.0, 7.651], [4.386, 7.597, 7.651], [-2.193, 3.798, 7.651], [0.207, 5.188, 7.551], [6.786, 1.39, 7.551], [6.786, 8.987, 7.55], [1.983, 1.384, 7.55], [1.983, 8.98, 7.551], [8.561, 5.182, 7.551], [4.39, 4.824, 7.551], [10.969, 1.025, 7.55], [-2.189, 8.622, 7.551], [1.537, 2.222, 8.992], [1.538, 9.819, 8.993], [8.117, 6.021, 8.993], [3.886, 4.019, 8.993], [10.465, 0.22, 8.992], [-2.693, 7.817, 8.993], [1.155, 5.154, 8.993], [7.735, 1.356, 8.993], [7.735, 8.953, 8.992], [2.193, 3.798, 9.067], [8.772, 0.0, 9.067], [-4.386, 7.597, 9.067], [-0.141, 9.986, 8.922], [6.438, 6.188, 8.922], [-0.141, 2.389, 8.922], [4.58, 2.481, 8.922], [4.58, 10.078, 8.922], [-1.999, 6.279, 8.922], [-4.44, 10.323, 8.922], [2.139, 6.525, 8.922], [8.718, 2.727, 8.922], [4.546, 1.866, 2.36], [4.546, 9.463, 2.36], [-2.033, 5.664, 2.36], [-3.89, 10.602, 2.359], [2.69, 6.803, 2.359], [9.268, 3.005, 2.359], [-0.657, 10.323, 2.36], [5.922, 6.525, 2.36], [-0.657, 2.727, 2.36], [1.971, 1.461, 2.0], [1.971, 9.058, 2.0], [8.55, 5.26, 2.0], [4.328, 4.775, 2.0], [10.907, 0.976, 2.0], [-2.251, 8.573, 2.0], [0.28, 5.159, 2.0], [6.859, 1.361, 2.0], [6.859, 8.958, 2.0], [4.576, 1.95, 9.787], [4.576, 9.547, 9.787], [-2.004, 5.748, 9.786], [-3.978, 10.585, 9.787], [2.6, 6.787, 9.787], [9.179, 2.989, 9.787], [-0.599, 10.255, 9.787], [5.98, 6.458, 9.786], [-0.599, 2.658, 9.787], [2.047, 1.35, 10.796], [2.047, 8.947, 10.797], [8.625, 5.149, 10.797], [4.387, 4.896, 10.797], [10.966, 1.098, 10.796], [-2.192, 8.694, 10.797], [0.145, 5.149, 10.797], [6.725, 1.35, 10.797], [6.724, 8.947, 10.796]], "held_atoms": [0, 1, 2, 3, 4, 5, 6, 7, 8, 9, 10, 11, 12, 13, 14, 15, 16, 17, 18, 19, 20, 21, 22, 23, 24, 25, 26, 27, 28, 29, 30, 31, 32, 33, 34, 35, 36, 37, 38, 39, 40, 41, 105, 106, 107, 108, 109, 110, 111, 112, 113, 114, 115, 116, 117, 118, 119, 120, 121, 122], "kicked_atoms": [93], "direction_of_the_kick": [0, 0, 1], "moves_of_over_0.2_Å_by_the_end_of_the_trial_at_13.82_eV": {"Si 84": [0.08, 0.42, -0.22], "Si 87": [-0.1, -0.16, -0.2], "N 93": [1.5, -1.24, 4.77], "N 98": [0.06, 0.23, -0.05], "N 103": [0.22, -0.07, -0.04], "H 123": [0.32, 0.09, 0.01], "H 126": [-0.09, 0.22, 0.08], "H 127": [0.19, 0.0, -0.06], "H 129": [0.0, -0.2, 0.03], "H 130": [-0.15, -0.14, 0.06], "Cl 132": [0.09, 0.84, -0.01], "Cl 135": [-0.7, -0.3, -0.05], "Cl 136": [0.23, 0.01, -0.11], "Cl 138": [0.31, 0.27, 0.05]}}, "run_times": ["r²SCAN relaxation in VASP (141 atoms): 356 s on 32 vCPUs (AMD EPYC).", "single point in VASP (r²SCAN), 6 runs (140 to 141 atoms): 83 to 1,381 s each on 32 vCPUs (AMD EPYC, Intel Xeon).", "single points of a free atom or molecule in VASP, in several spin states (r²SCAN) (1 atoms): 18 s on 16 vCPUs (AMD EPYC).", "a leg of a r²SCAN trajectory in VASP, 5 runs (141 atoms): 834 to 4,565 s each on 32 vCPUs (AMD EPYC, Intel Xeon).", "single points in VASP (r²SCAN, r²SCAN+rVV10, PBEsol, RPBE), 2 runs (140 to 141 atoms): 182 to 359 s each on 32 vCPUs (AMD EPYC).", "single points of a free atom or molecule in VASP, in several spin states (r²SCAN, r²SCAN+rVV10, PBEsol, RPBE) (1 atoms): 28 s on 16 vCPUs (AMD EPYC).", "r²SCAN single point in VASP, with Bader's charges by critic2 (141 atoms): 138 s on 32 vCPUs (AMD EPYC).", "single points in VASP (r²SCAN, HSE06), 2 runs (140 to 141 atoms): 501 to 1,078 s each on 32 vCPUs (AMD EPYC).", "single points of a free atom or molecule in VASP, in several spin states (r²SCAN, HSE06) (1 atoms): 52 s on 16 vCPUs (AMD EPYC)."]}